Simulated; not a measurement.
{"material": "amorphous Hf₆₀Ba₂₇Zr₇Si₆ oxide", "family": "amorphous high-κ oxides", "design": {"base": "Hf", "second": "Si", "second_percent": 6, "third": "Ba", "third_percent": 27, "fourth": "Zr", "fourth_percent": 7, "nitrogen": 0}, "nominal_atomic_percent": {"Ba": 9.89, "Hf": 21.98, "O": 63.37, "Si": 2.2, "Zr": 2.56}, "method": "One cell of this glass, which learned potentials quenched from the melt and DFT then relaxed. One cell's values scatter about the glass's. Springs kept the hot anions from pairing. So fast a quench leaves more disorder than a real glass has, and the composition may really crystallise or unmix. VASP then calculated the cells in r²SCAN+rVV10 at one k-point, without spin. A cell counts as relaxed if no force is over 0.15 eV/Å. A learned potential proposes how the ions follow a strain or a field, and directions in which it slides are pinned. That can leave one cell's modulus a fifth too high. The moduli are Voigt's averages, an upper bound. Neighbours are counted within 1.32 times the cation's usual distance to its three nearest anions, and their means are over the cations. The mean bond length averages each kind of bond's median. The formation energy is from the elements' crystals and molecules, whose runs had their own cutoff and k-meshes, with no correction. The electrons' responses are plain r²SCAN's. The spectrum is of independent electrons on a finer mesh, with the empty bands raised by HSE06's shift. Tauc's line is fitted where α is 30,000 to 200,000 per cm, and no gap is given where it ends well below the cells' lowest transitions. The index is at 633 nm, from ε∞ in a finite field, with that spectrum's dispersion.", "check_against_measurements": {"summary": "Against measurements on dense films and bulk glasses of oxides and oxynitrides, this method's mean error, and its root-mean-square error in a change, were: density 1% low and 5% (45 cases); Young's modulus 18% low and 21% (29 cases); index 1% high and 3% (34 cases); dielectric constant κ 3% low and 37% (76 cases); Tauc gap 13% low and 23% (31 cases, and 1 with no value). Over amorphous materials of all sorts, they were 1% high and 2% for 50 bond lengths, and 1% high and 13% for 53 coordination numbers. No formation energy or thermal conductivity was compared.", "properties": {"density": {"bar": "met", "least_change_taken_as_resolved": "12%"}, "Young's modulus": {"bar": "missed, with an error in a change of 21% (23% among films), against a bar of 11% and 64% for predicting no change", "least_change_taken_as_resolved": "26%"}, "refractive index": {"bar": "missed, with an error in a change of 4.1% among films, against a bar of 3.5% and 19% for predicting no change", "least_change_taken_as_resolved": "7%"}, "dielectric constant κ": {"bar": "missed, with an error in a change of 37% (45% among films), against a bar of 15% and 90% for predicting no change", "least_change_taken_as_resolved": "57%"}, "Tauc gap": {"bar": "missed, with an error in a change of 23%, against a bar of 9% and 39% for predicting no change", "least_change_taken_as_resolved": "26%"}, "mean bond length": {"bar": "missed, with an error in a change of 2.7% among films, against a bar of 2% and 22% for predicting no change", "least_change_taken_as_resolved": "4%"}, "mean coordination number": {"bar": "missed, with an error in a change of 13% (15% among films), against a bar of 10% and 69% for predicting no change", "least_change_taken_as_resolved": "17%"}}}, "atoms_in_the_cell": {"Ba": 10, "Hf": 22, "O": 62, "Si": 2, "Zr": 2}, "density_g_per_cm3": 7.158, "youngs_modulus_gpa": 79.493, "mean_coordination": 6.25, "mean_bond_length_angstrom": 2.304, "formation_energy_ev_per_atom": -3.566, "static_dielectric_constant": 14.458, "refractive_index": 1.922, "tauc_gap_ev": 5.311, "bulk_modulus_gpa": 75.142, "shear_modulus_gpa": 30.027, "electronic_dielectric_constant": 3.595, "hse06_gap_between_levels_at_gamma_ev": 5.061, "failures": [], "structure_from_the_learned_potential": {"cubic_cell_side_angstrom": 11.525, "positions_angstrom": {"Ba": [[3.65, 4.938, 3.669], [1.544, 8.366, 10.191], [7.086, 10.502, 2.947], [0.314, 5.246, 8.023], [4.887, 0.432, 9.917], [5.558, 8.059, 11.252], [9.456, 7.835, 0.16], [6.74, 7.635, 5.852], [11.316, 10.859, 1.759], [11.286, 0.33, 8.866]], "Hf": [[2.154, 1.7, 3.2], [0.076, 2.916, 5.319], [1.82, 1.567, 11.454], [2.898, 2.21, 7.472], [8.077, 11.472, 11.234], [8.24, 4.667, 1.326], [10.326, 8.27, 4.806], [0.973, 7.44, 2.453], [4.25, 9.773, 7.401], [1.551, 11.182, 5.471], [3.579, 9.542, 3.049], [9.889, 3.005, 10.711], [7.92, 10.106, 8.325], [6.139, 3.818, 6.438], [4.934, 0.926, 5.314], [2.316, 7.598, 5.795], [0.858, 4.934, 0.456], [5.245, 2.074, 1.469], [3.835, 6.037, 7.776], [6.273, 4.1, 9.77], [3.37, 4.011, 10.233], [7.48, 2.689, 3.936]], "O": [[1.588, 5.558, 2.214], [0.89, 1.588, 1.69], [4.965, 2.962, 8.899], [2.118, 7.206, 7.899], [8.752, 1.018, 3.751], [0.336, 3.12, 10.767], [11.326, 10.118, 5.228], [10.676, 7.844, 6.831], [7.463, 6.367, 0.923], [5.74, 5.591, 7.185], [7.37, 3.524, 8.159], [3.952, 9.495, 9.292], [1.044, 11.327, 10.96], [8.867, 10.242, 0.981], [1.963, 5.581, 10.432], [3.294, 7.819, 3.984], [7.006, 3.19, 1.979], [4.832, 5.603, 9.786], [8.829, 9.658, 4.733], [2.487, 3.593, 0.456], [10.003, 9.586, 8.918], [1.143, 3.031, 6.893], [2.495, 9.595, 6.238], [7.25, 9.837, 10.232], [6.502, 0.637, 0.624], [5.973, 1.323, 3.486], [8.226, 4.065, 5.707], [2.877, 4.311, 8.242], [4.765, 10.552, 4.602], [6.264, 9.876, 7.292], [0.175, 1.003, 4.491], [2.092, 8.877, 1.715], [1.442, 3.356, 3.968], [3.851, 2.585, 2.784], [9.948, 1.91, 6.143], [2.909, 1.226, 5.146], [6.865, 1.793, 5.967], [2.657, 2.051, 9.568], [9.893, 2.716, 8.768], [10.707, 4.708, 5.352], [5.064, 9.309, 1.83], [9.666, 1.197, 11.362], [10.442, 7.035, 9.345], [10.674, 8.293, 2.763], [3.662, 1.023, 0.619], [10.175, 4.602, 0.62], [0.713, 7.386, 4.597], [7.873, 0.616, 9.168], [8.915, 4.333, 3.319], [3.007, 5.726, 5.955], [7.968, 3.836, 10.952], [4.37, 7.864, 6.756], [6.064, 4.099, 4.46], [4.333, 0.374, 7.252], [8.283, 8.087, 7.924], [1.6, 0.507, 7.26], [8.89, 11.353, 6.987], [8.99, 6.617, 4.765], [5.177, 3.405, 11.407], [4.384, 2.881, 6.205], [0.28, 6.979, 0.564], [2.192, 11.052, 3.407]], "Si": [[9.215, 5.013, 4.811], [9.908, 8.068, 8.237]], "Zr": [[8.463, 1.905, 7.55], [9.772, 0.026, 5.15]]}}, "structure_relaxed_by_dft": {"cubic_cell_side_angstrom": 11.485, "positions_angstrom": {"Ba": [[3.661, 4.905, 3.653], [1.555, 8.392, 10.218], [7.048, 10.46, 2.942], [0.286, 5.188, 8.054], [4.899, 0.44, 9.861], [5.525, 8.023, 11.168], [9.454, 7.79, 0.238], [6.756, 7.574, 5.862], [11.251, 10.835, 1.753], [11.252, 0.356, 8.802]], "Hf": [[2.125, 1.693, 3.173], [0.082, 2.906, 5.297], [1.815, 1.551, 11.4], [2.917, 2.212, 7.435], [8.049, 11.428, 11.198], [8.2, 4.647, 1.323], [10.302, 8.239, 4.804], [1.05, 7.429, 2.495], [4.242, 9.75, 7.316], [1.551, 11.138, 5.445], [3.534, 9.517, 2.993], [9.864, 3.003, 10.689], [7.891, 10.075, 8.3], [6.099, 3.802, 6.451], [4.898, 0.95, 5.252], [2.263, 7.539, 5.787], [0.861, 4.925, 0.483], [5.228, 2.051, 1.458], [3.813, 6.041, 7.772], [6.252, 4.121, 9.697], [3.352, 4.003, 10.195], [7.453, 2.694, 3.926]], "O": [[1.625, 5.538, 2.225], [0.855, 1.603, 1.66], [4.96, 2.986, 8.756], [2.092, 7.193, 7.869], [8.728, 1.029, 3.725], [0.357, 3.12, 10.706], [11.288, 10.073, 5.243], [10.637, 7.823, 6.841], [7.411, 6.346, 0.949], [5.75, 5.566, 7.273], [7.374, 3.521, 8.133], [3.945, 9.478, 9.215], [1.028, 11.278, 10.904], [8.816, 10.185, 0.985], [1.96, 5.565, 10.409], [3.097, 7.779, 3.857], [6.945, 3.203, 1.97], [4.778, 5.603, 9.784], [8.788, 9.623, 4.72], [2.498, 3.57, 0.475], [9.952, 9.571, 8.921], [1.127, 2.979, 6.889], [2.502, 9.537, 6.15], [7.172, 9.832, 10.193], [6.483, 0.618, 0.651], [5.969, 1.316, 3.453], [8.196, 4.044, 5.705], [2.857, 4.303, 8.203], [4.717, 10.513, 4.558], [6.252, 9.826, 7.24], [0.182, 0.994, 4.462], [2.082, 8.897, 1.619], [1.441, 3.358, 3.946], [3.855, 2.544, 2.808], [9.925, 1.901, 6.116], [2.878, 1.226, 5.118], [6.823, 1.804, 5.942], [2.68, 2.039, 9.535], [9.871, 2.719, 8.742], [10.676, 4.694, 5.365], [5.052, 9.235, 1.821], [9.643, 1.187, 11.327], [10.416, 7.016, 9.372], [10.7, 8.314, 2.78], [3.639, 0.979, 0.631], [10.15, 4.589, 0.633], [0.657, 7.267, 4.62], [7.841, 0.622, 9.139], [8.899, 4.307, 3.311], [3.035, 5.705, 5.931], [7.939, 3.85, 10.895], [4.355, 7.826, 6.694], [6.057, 4.127, 4.465], [4.346, 0.389, 7.195], [8.247, 8.038, 7.948], [1.653, 0.455, 7.257], [8.861, 11.316, 6.969], [8.961, 6.594, 4.747], [5.166, 3.325, 11.289], [4.346, 2.885, 6.117], [0.309, 6.953, 0.614], [2.162, 11.018, 3.371]], "Si": [[9.189, 4.988, 4.807], [9.877, 8.041, 8.255]], "Zr": [[8.444, 1.91, 7.52], [9.736, 0.019, 5.126]]}}, "run_times": ["melt and quench on the learned potential PET-MAD-S 1.6 (with VASP's single points, to correct its pressure), 6 runs (98 to 101 atoms): 10,487 to 12,619 s each on 4 vCPUs (AMD EPYC).", "r²SCAN+rVV10 relaxation in VASP, 6 runs (98 to 101 atoms): 521 to 2,295 s each on 16 vCPUs (AMD EPYC).", "r²SCAN response to a field in VASP, 4 runs (98 to 101 atoms): 1,405 to 2,961 s each on 16 vCPUs (AMD EPYC, Intel Xeon).", "r²SCAN+rVV10 force constants in VASP, 4 runs (98 to 101 atoms): 610 to 1,290 s each on 16 vCPUs (AMD EPYC, Intel Xeon).", "r²SCAN+rVV10 elastic constants in VASP, 6 runs (98 to 101 atoms): 1,413 to 4,052 s each on 16 vCPUs (AMD EPYC).", "HSE06 levels in VASP, 4 runs (98 to 101 atoms): 264 to 568 s each on 16 vCPUs (AMD EPYC).", "r²SCAN optical spectrum in VASP, 4 runs (98 to 101 atoms): 982 to 1,692 s each on 16 vCPUs (AMD EPYC)."]}